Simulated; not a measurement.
{"material": "P6/mmm NbAu₂(10-10) on Fm-3m HfC(100)", "family": "joints between two conductors", "design": {"substrate": "HfC", "film": "NbAu2", "fit": 1}, "method": "One abrupt interface between two stoichiometric slabs in vacuum, at 0 K, with the film strained to the substrate. Indices are on the axes of each space group's standard setting. Each crystal was relaxed beforehand in r²SCAN+rVV10 in VASP. The learned potential PET-MAD ranked its faces and endings, and with D3 chose the arrangement, and but for magnetic metals and some other magnets set the film's thinning and inner displacements and each slab's far face, which DFT holds as they are. r²SCAN+rVV10 in our DFT code (PAW, 480 eV, dipole correction) relaxed up to 6 Å on each side of the interface, and the same atoms of each slab alone, for up to three pairs of endings. The values are those of the pair with the highest work of separation less the cost of its two cuts, which is the potential's less what the bare slabs gain in DFT.", "check_against_measurements": {"summary": "The works were compared with published values for 30 pairs. The 6 pairs of solid elements, whose values rest on estimated surface energies, were 0.27 J/m² off (root mean square), but the 24 of a metal on a carbide, nitride or boride, mostly measured as liquid drops and then raised by 28% (the median by which the solid metals' calculated surface energies exceed their liquids' measured surface tensions), were 1.3 J/m² too high on average, and their differences hardly beat predicting none (1.15 against 1.26 J/m²). The work functions of 41 faces, nearly all of elements, were 0.31 eV off, and 0.11 eV too low on average. Works between other compounds, and the distance, are unchecked. About a fifth of the library was added after this comparison: most of its magnets, ordered alloys and semimetals, every crystal of over 24 atoms, and those with Pr, Nd or a noble gas.", "properties": {"work of separation": {"bar": "missed, with an error in a change of 1.18 J/m², against a bar of 0.45 and 1.44 for predicting no change", "least_change_taken_as_resolved": "1.45 J/m²"}, "contact potential": {"bar": "missed, with an error in a change of 0.41 eV, against a bar of 0.30 and 0.82 for predicting no change", "least_change_taken_as_resolved": "0.45 eV"}}}, "warnings": ["Nothing tests how far the two crystals would react in time, or whether this interface could be grown. Other faces, endings or oxygen contents can give very different values."], "substrate": {"formula": "HfC", "space_group": "Fm-3m", "lattice_lengths_A": [4.632, 4.632, 4.632], "face": "(100)", "cells_in_the_ending": 1, "outer_planes_before_relaxing": "HfC, HfC at 2.3 Å", "on_the_relaxed_bare_face": "each element's outermost atom lies at a depth of 0.0 Å for C and 0.1 Å for Hf", "bare_work_function_eV": 4.21}, "film": {"formula": "NbAu2", "space_group": "P6/mmm", "lattice_lengths_A": [4.65, 4.65, 2.733], "face": "(10-10)", "cells_in_the_ending": 1, "outer_planes_before_relaxing": "Nb, Au at 1.3 Å, Au at 2.7 Å", "on_the_relaxed_bare_face": "each element's outermost atom lies at a depth of 0.0 Å for Nb and 0.9 Å for Au", "note": "The lattice lengths are the unstrained crystal's, and the bare levels the strained film's.", "bare_work_function_eV": 4.08}, "fit": "5 cells of NbAu₂(10-10) on 6 of HfC(100), with [1-210] along [001], in 64.4 Å² and 105 atoms; the film is strained by +1.7% and −0.4% in the plane and −0.1% along its normal", "values": {"work_of_separation_J_per_m2": 3.0, "shortest_distance_across_A": 2.2, "contact_potential_eV": -0.13}, "standard_errors": {}, "definitions": {"work_of_separation_J_per_m2": "The energy to part the interface into two relaxed slabs, with the film still strained.", "shortest_distance_across_A": "The shortest distance between an atom of the substrate and one of the film.", "contact_potential_eV": "The film's work function less the substrate's, on the bare faces that join."}, "search": ["the learned potential PET-MAD, with D3's dispersion, relaxed 30 placings of 3 pairs of endings, and has a work of separation of 3.33 J/m² for this one", "HfC ends, before relaxing and in one cell of its face, in HfC, HfC at 2.3 Å", "NbAu₂ ends, before relaxing and in one cell of its face, in Nb, Au at 1.3 Å, Au at 2.7 Å"], "other_endings": ["in the same DFT with NbAu₂ ending in Au, Nb at 1.3 Å, Au at 2.7 Å, which ranks 0.31 J/m² behind: contact potential +1.17 eV and work of separation 2.53 J/m², with a bare work function of 5.38 eV for NbAu₂ and Au–C nearest across (its joined cell's furthest atom, of Nb, moved 1.27 Å; less sure, for a rearranged joined cell)", "in the same DFT with NbAu₂ ending in Au, Au at 1.3 Å, Nb at 2.7 Å, which ranks 0.96 J/m² behind: contact potential −0.01 eV and work of separation 1.99 J/m², with a bare work function of 4.21 eV for NbAu₂ and Au–C nearest across (its joined cell's furthest atom, of Au, moved 0.77 Å; less sure, for a rearranged bare slab)"], "bonding": "shortest distance across 2.20 Å (Nb–C, the film's atom first); contacts within 1.17 times their covalent radii and 0.7 Å of both atoms' shortest: Nb–C 10.9 per nm² at 2.20–2.57 Å, Nb–Hf 10.9 per nm² at 2.76–2.95 Å, Au–Hf 1.6 per nm² at 3.46 Å", "structure": {"cell_A": [[3.275, 3.275, 0.0], [-9.826, 9.826, 0.0], [0.0, 0.0, 35.84]], "symbols": "Hf C Hf C Hf C Hf C Hf C Hf C Hf C Hf C Hf C Hf C Hf C Hf C Hf C Hf C Hf C Hf C Hf C Hf C Hf C Hf C Hf C Hf C Hf C Hf C Hf C Hf C Hf C Hf C Hf C Hf C Au Au Nb Au Au Nb Au Au Nb Au Au Nb Au Au Nb Au Au Nb Au Au Nb Au Au Nb Au Au Nb Au Au Nb Au Au Nb Au Au Nb Au Au Nb Au Au Nb Au Au Nb", "substrate_atoms": 60, "positions_from_the_learned_potential_A": [[-3.28, 9.83, 7.05], [-4.91, 8.19, 6.97], [-4.91, 8.19, 9.31], [-3.28, 9.82, 9.25], [-3.28, 9.83, 11.58], [-4.91, 8.19, 11.58], [-4.92, 8.18, 13.87], [-3.28, 9.82, 13.92], [-3.31, 9.79, 16.12], [-4.95, 8.16, 16.3], [-6.55, 9.83, 7.05], [-4.91, 11.46, 6.97], [-8.19, 8.19, 9.31], [-6.55, 9.82, 9.25], [-6.55, 9.83, 11.58], [-8.19, 8.19, 11.58], [-8.17, 8.2, 13.88], [-6.54, 9.83, 13.9], [-6.49, 9.89, 16.09], [-8.18, 8.27, 16.27], [-0.0, 6.55, 7.05], [-1.64, 4.91, 6.97], [-1.64, 4.91, 9.31], [-0.0, 6.55, 9.25], [-3.28, 3.28, 11.58], [-1.64, 4.91, 11.58], [-1.65, 4.89, 13.87], [-0.0, 6.53, 13.88], [-0.04, 6.5, 16.06], [-1.68, 4.83, 16.32], [-3.28, 6.55, 7.05], [-1.64, 8.19, 6.97], [-4.91, 4.91, 9.31], [-3.28, 6.55, 9.25], [-3.28, 6.55, 11.58], [-4.91, 4.91, 11.58], [-4.9, 4.93, 13.87], [-3.27, 6.56, 13.9], [-3.21, 6.6, 16.09], [-4.83, 4.92, 16.28], [3.27, 3.28, 7.05], [-8.19, 11.46, 6.97], [1.64, 1.64, 9.31], [-6.55, 13.1, 9.25], [0.0, 0.0, 11.58], [1.64, 1.64, 11.58], [1.61, 1.63, 13.86], [3.26, 3.27, 13.88], [-6.59, 13.06, 16.06], [1.56, 1.59, 16.34], [-0.0, 3.28, 7.05], [1.64, 4.91, 6.97], [-1.64, 1.64, 9.31], [-0.0, 3.27, 9.25], [0.0, 3.28, 11.58], [-1.64, 1.64, 11.58], [-1.62, 1.66, 13.82], [0.01, 3.28, 13.9], [0.06, 3.34, 16.11], [-1.55, 1.72, 16.56], [-2.85, 4.4, 28.87], [-1.21, 6.03, 27.51], [-1.86, 3.41, 26.23], [-1.21, 6.03, 24.85], [-2.85, 4.39, 23.56], [-0.23, 5.04, 22.18], [-2.87, 4.37, 20.89], [-1.22, 5.96, 19.38], [-1.81, 3.42, 18.39], [-4.82, 6.36, 28.87], [-3.17, 7.99, 27.51], [-3.82, 5.38, 26.23], [-3.18, 7.99, 24.85], [-4.82, 6.36, 23.56], [-2.18, 7.0, 22.21], [-4.78, 6.38, 20.92], [-3.11, 8.0, 19.52], [-4.07, 5.21, 18.31], [-6.78, 8.33, 28.87], [-5.14, 9.96, 27.51], [-5.79, 7.34, 26.23], [-5.14, 9.96, 24.85], [-6.78, 8.32, 23.56], [-4.14, 8.99, 22.22], [-6.74, 8.35, 20.91], [-5.11, 10.01, 19.5], [-5.45, 7.67, 18.33], [-8.75, 10.29, 28.87], [-7.1, 11.92, 27.51], [-7.75, 9.31, 26.23], [-7.11, 11.92, 24.85], [-8.75, 10.29, 23.56], [-6.12, 10.94, 22.2], [-8.76, 10.26, 20.89], [-7.15, 11.89, 19.38], [-7.89, 9.07, 18.31], [-0.89, 2.43, 28.87], [0.76, 4.06, 27.51], [0.11, 1.45, 26.23], [0.75, 4.06, 24.85], [-0.89, 2.43, 23.56], [1.74, 3.07, 22.18], [-0.88, 2.42, 20.91], [0.77, 4.06, 19.41], [0.12, 1.48, 18.4]], "relaxed_positions_A": [[-3.28, 9.83, 7.05], [-4.91, 8.19, 6.97], [-4.91, 8.19, 9.31], [-3.28, 9.82, 9.25], [-3.28, 9.83, 11.58], [-4.91, 8.19, 11.58], [-4.92, 8.18, 13.89], [-3.28, 9.82, 13.93], [-3.32, 9.78, 16.14], [-4.95, 8.16, 16.31], [-6.55, 9.83, 7.05], [-4.91, 11.46, 6.97], [-8.19, 8.19, 9.31], [-6.55, 9.82, 9.25], [-6.55, 9.83, 11.58], [-8.19, 8.19, 11.58], [-8.17, 8.19, 13.88], [-6.54, 9.83, 13.92], [-6.5, 9.88, 16.11], [-8.2, 8.27, 16.28], [-0.0, 6.55, 7.05], [-1.64, 4.91, 6.97], [-1.64, 4.91, 9.31], [-0.0, 6.55, 9.25], [-3.28, 3.28, 11.58], [-1.64, 4.91, 11.58], [-1.64, 4.9, 13.88], [0.0, 6.54, 13.9], [-0.04, 6.51, 16.08], [-1.66, 4.84, 16.29], [-3.28, 6.55, 7.05], [-1.64, 8.19, 6.97], [-4.91, 4.91, 9.31], [-3.28, 6.55, 9.25], [-3.28, 6.55, 11.58], [-4.91, 4.91, 11.58], [-4.91, 4.93, 13.88], [-3.27, 6.56, 13.92], [-3.22, 6.6, 16.12], [-4.84, 4.9, 16.28], [3.27, 3.28, 7.05], [-8.19, 11.46, 6.97], [1.64, 1.64, 9.31], [-6.55, 13.1, 9.25], [0.0, 0.0, 11.58], [1.64, 1.64, 11.58], [1.62, 1.64, 13.87], [3.26, 3.28, 13.9], [-6.59, 13.06, 16.08], [1.56, 1.61, 16.3], [-0.0, 3.28, 7.05], [1.64, 4.91, 6.97], [-1.64, 1.64, 9.31], [-0.0, 3.27, 9.25], [0.0, 3.28, 11.58], [-1.64, 1.64, 11.58], [-1.62, 1.65, 13.84], [0.01, 3.28, 13.9], [0.06, 3.33, 16.14], [-1.55, 1.72, 16.51], [-2.85, 4.38, 28.95], [-1.2, 6.01, 27.59], [-1.85, 3.4, 26.31], [-1.21, 6.01, 24.92], [-2.85, 4.38, 23.64], [-0.24, 5.04, 22.22], [-2.87, 4.36, 20.96], [-1.25, 5.96, 19.44], [-1.81, 3.43, 18.42], [-4.81, 6.35, 28.95], [-3.17, 7.98, 27.59], [-3.82, 5.36, 26.31], [-3.17, 7.98, 24.92], [-4.81, 6.34, 23.64], [-2.19, 6.99, 22.26], [-4.78, 6.37, 20.98], [-3.13, 8.01, 19.57], [-4.09, 5.19, 18.37], [-6.78, 8.31, 28.95], [-5.13, 9.94, 27.59], [-5.78, 7.33, 26.31], [-5.14, 9.94, 24.92], [-6.78, 8.31, 23.64], [-4.14, 8.98, 22.27], [-6.75, 8.34, 20.98], [-5.11, 10.0, 19.56], [-5.47, 7.65, 18.39], [-8.74, 10.28, 28.95], [-7.1, 11.91, 27.59], [-7.75, 9.29, 26.31], [-7.1, 11.91, 24.92], [-8.74, 10.27, 23.64], [-6.13, 10.93, 22.25], [-8.76, 10.25, 20.96], [-7.16, 11.87, 19.44], [-7.92, 9.04, 18.37], [-0.88, 2.41, 28.95], [0.76, 4.05, 27.59], [0.11, 1.43, 26.31], [0.76, 4.05, 24.92], [-0.88, 2.41, 23.64], [1.74, 3.06, 22.22], [-0.89, 2.4, 20.97], [0.76, 4.06, 19.45], [0.13, 1.48, 18.42]], "largest_force_eV_per_A": 0.015}, "run_times": ["structure search with the learned potential PET-MAD and D3 (105 atoms): 137 s on 16 vCPUs (AMD EPYC).", "r²SCAN+rVV10 relaxation of a slab in our DFT code, 7 runs (45 to 105 atoms): 61 to 1,725 s each on 16 vCPUs (Intel Xeon).", "r²SCAN+rVV10 single point of a slab in our DFT code, 7 runs (45 to 105 atoms): 66 to 358 s each on 16 vCPUs (AMD EPYC, Intel Xeon)."]}